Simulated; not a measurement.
{"series": "Wet etching by HF, with 6 further water molecules: In(OH)₂(H₂O) bound to an element of group V", "what_changes": "the group that leaves", "about": "These values are gathered from the members' own records, and the series may have further members that aren't given here. A pair of members is compared in the methods that have both. The methods disagree on it if two put it in opposite orders, each by more than any stated margin, and it's otherwise too close to tell if one is within that margin. Signs are counted likewise. A percentage is null where the mean size is within the margin. Agreement between methods doesn't show that they're right.", "quantities": [{"quantity": "the free-energy barrier at 25 °C, in kJ/mol, as the largest rise from the separate reactants, their complex or an intermediate", "methods_and_checks": ["Each cluster is a free molecule, whose name gives the bond that breaks after a dash, or as atoms 1 and 2 of its SMILES, and one step's rate isn't a film's etch rate. The functionals' values are def2-TZVPD single points by PySCF 2.15.1, in SMD water unless another continuum is named, on B3LYP-D4's structures, which a learned potential proposed, and with B3LYP-D4's vibrations. Any CCSD(T) is Psi4 1.11's DLPNO, with MP2's correction to the basis limit and ωB97M-V's solvation. The separate reactants are the cluster alone, and the etchant with its waters, each at 1 mol/L but for water, which is pure. Every method's barrier is along the path whose top is the lowest found by ωB97M-V, though it may start from a minimum beside that path, and every method's highest free energy is on that same path, which needn't be the lowest by the other methods. These calculations missed their check against measurements. ωB97M-V's barriers are 13 kJ/mol (17%) off on average for molecules in water, and order 49 of 53 clearly different pairs rightly, but its differences are about as far off as the measured ones are large. Against films' etch rates it's 27 kJ/mol (30%) off for Si, Ge and their compounds, and 44 (54%) too low for metals' oxides. It orders only 24 of 35 clear pairs of films rightly, and wrongly makes nitride faster than silica in dilute HF, and Ge slower than Si in H₂O₂.", "A metal starts with at most four neighbours here, fewer than it has in many solids, and so may react far more easily than its film. Its levels include its uptake of water, which is taken to be fast, so they aren't like for like with a nonmetal's. It can take up only the case's own few waters, which it shares with any second metal, so it may still have too few."], "members": [{"member": "In(OH)₂(H₂O)–PH₂", "note": "Binding first.", "ωB97M-V": 90.4, "PBE0-D3(BJ)": 88.0, "r²SCAN-D4": 77.3, "LC-ωPBE-D3(BJ)": 75.1, "ωB97M-V in C-PCM": 100.7}, {"member": "In(OH)₂(H₂O)–AsH₂", "note": "Binding first.", "ωB97M-V": 92.3, "PBE0-D3(BJ)": 84.7, "r²SCAN-D4": 84.9, "LC-ωPBE-D3(BJ)": 72.8, "ωB97M-V in C-PCM": 114.5}], "agreement": {"margin": 4.0, "all methods": {"on_each_member's_sign": {"agree": 2, "disagree": 0}, "on_each_pair's_order": {"agree": 0, "disagree": 0, "too_close_to_tell": 1}}, "PBE0-D3(BJ) against ωB97M-V": {"on_each_member's_sign": {"agree": 2, "disagree": 0}, "on_each_pair's_order": {"agree": 0, "disagree": 0, "too_close_to_tell": 1}, "mean_difference": -5.0, "mean_absolute_difference_as_percent_of_the_mean_size": 5.5, "mean_absolute_difference_in_changes_between_members_as_percent_of_their_mean_size": null}, "r²SCAN-D4 against ωB97M-V": {"on_each_member's_sign": {"agree": 2, "disagree": 0}, "on_each_pair's_order": {"agree": 0, "disagree": 0, "too_close_to_tell": 1}, "mean_difference": -10.2, "mean_absolute_difference_as_percent_of_the_mean_size": 11.2, "mean_absolute_difference_in_changes_between_members_as_percent_of_their_mean_size": null}, "LC-ωPBE-D3(BJ) against ωB97M-V": {"on_each_member's_sign": {"agree": 2, "disagree": 0}, "on_each_pair's_order": {"agree": 0, "disagree": 0, "too_close_to_tell": 1}, "mean_difference": -17.4, "mean_absolute_difference_as_percent_of_the_mean_size": 19.0, "mean_absolute_difference_in_changes_between_members_as_percent_of_their_mean_size": null}, "ωB97M-V in C-PCM against ωB97M-V": {"on_each_member's_sign": {"agree": 2, "disagree": 0}, "on_each_pair's_order": {"agree": 0, "disagree": 0, "too_close_to_tell": 1}, "mean_difference": 16.2, "mean_absolute_difference_as_percent_of_the_mean_size": 17.8, "mean_absolute_difference_in_changes_between_members_as_percent_of_their_mean_size": null}}}, {"quantity": "the path's highest free energy above the separate reactants at 25 °C, in kJ/mol", "methods_and_checks": ["Each cluster is a free molecule, whose name gives the bond that breaks after a dash, or as atoms 1 and 2 of its SMILES, and one step's rate isn't a film's etch rate. The functionals' values are def2-TZVPD single points by PySCF 2.15.1, in SMD water unless another continuum is named, on B3LYP-D4's structures, which a learned potential proposed, and with B3LYP-D4's vibrations. Any CCSD(T) is Psi4 1.11's DLPNO, with MP2's correction to the basis limit and ωB97M-V's solvation. The separate reactants are the cluster alone, and the etchant with its waters, each at 1 mol/L but for water, which is pure. Every method's barrier is along the path whose top is the lowest found by ωB97M-V, though it may start from a minimum beside that path, and every method's highest free energy is on that same path, which needn't be the lowest by the other methods. These calculations missed their check against measurements. ωB97M-V's barriers are 13 kJ/mol (17%) off on average for molecules in water, and order 49 of 53 clearly different pairs rightly, but its differences are about as far off as the measured ones are large. Against films' etch rates it's 27 kJ/mol (30%) off for Si, Ge and their compounds, and 44 (54%) too low for metals' oxides. It orders only 24 of 35 clear pairs of films rightly, and wrongly makes nitride faster than silica in dilute HF, and Ge slower than Si in H₂O₂.", "A metal starts with at most four neighbours here, fewer than it has in many solids, and so may react far more easily than its film. Its levels include its uptake of water, which is taken to be fast, so they aren't like for like with a nonmetal's. It can take up only the case's own few waters, which it shares with any second metal, so it may still have too few."], "members": [{"member": "In(OH)₂(H₂O)–PH₂", "ωB97M-V": 38.4, "PBE0-D3(BJ)": 39.5, "r²SCAN-D4": 20.4, "LC-ωPBE-D3(BJ)": 26.9, "ωB97M-V in C-PCM": 33.6}, {"member": "In(OH)₂(H₂O)–AsH₂", "ωB97M-V": 51.7, "PBE0-D3(BJ)": 48.1, "r²SCAN-D4": 38.0, "LC-ωPBE-D3(BJ)": 37.6, "ωB97M-V in C-PCM": 57.5}], "agreement": {"margin": 4.0, "all methods": {"on_each_member's_sign": {"agree": 2, "disagree": 0}, "on_each_pair's_order": {"agree": 1, "disagree": 0}}, "PBE0-D3(BJ) against ωB97M-V": {"on_each_member's_sign": {"agree": 2, "disagree": 0}, "on_each_pair's_order": {"agree": 1, "disagree": 0}, "mean_difference": -1.25, "mean_absolute_difference_as_percent_of_the_mean_size": 5.2, "mean_absolute_difference_in_changes_between_members_as_percent_of_their_mean_size": 35.3}, "r²SCAN-D4 against ωB97M-V": {"on_each_member's_sign": {"agree": 2, "disagree": 0}, "on_each_pair's_order": {"agree": 1, "disagree": 0}, "mean_difference": -15.9, "mean_absolute_difference_as_percent_of_the_mean_size": 35.2, "mean_absolute_difference_in_changes_between_members_as_percent_of_their_mean_size": 32.3}, "LC-ωPBE-D3(BJ) against ωB97M-V": {"on_each_member's_sign": {"agree": 2, "disagree": 0}, "on_each_pair's_order": {"agree": 1, "disagree": 0}, "mean_difference": -12.8, "mean_absolute_difference_as_percent_of_the_mean_size": 28.4, "mean_absolute_difference_in_changes_between_members_as_percent_of_their_mean_size": 19.5}, "ωB97M-V in C-PCM against ωB97M-V": {"on_each_member's_sign": {"agree": 2, "disagree": 0}, "on_each_pair's_order": {"agree": 1, "disagree": 0}, "mean_difference": 0.5, "mean_absolute_difference_as_percent_of_the_mean_size": 11.8, "mean_absolute_difference_in_changes_between_members_as_percent_of_their_mean_size": 79.7}}}, {"quantity": "the free energy of the whole reaction with the neutral reagent, between separate molecules with no explicit water at 25 °C, in kJ/mol", "methods_and_checks": ["Each cluster is a free molecule, whose name gives the bond that breaks after a dash, or as atoms 1 and 2 of its SMILES, and one step's rate isn't a film's etch rate. The functionals' values are def2-TZVPD single points by PySCF 2.15.1, in SMD water unless another continuum is named, on B3LYP-D4's structures, which a learned potential proposed, and with B3LYP-D4's vibrations. Any CCSD(T) is Psi4 1.11's DLPNO, with MP2's correction to the basis limit and ωB97M-V's solvation. The separate reactants are the cluster alone, and the etchant with its waters, each at 1 mol/L but for water, which is pure.", "Against eight measured equilibria, ωB97M-V's net reactions are 28 kJ/mol (109%) too favourable for the four in which HF replaces a borate's OH, and 6 (47%) off on average for the rest.", "Against the NBS tables (Wagman et al., J. Phys. Chem. Ref. Data 11, Suppl. 2, 1982), ωB97M-V in SMD hydrates a lone HF 14 kJ/mol (43%) too weakly, and a water 4 kJ/mol (16%) too strongly, which by itself makes the side with HF too high."], "members": [{"member": "In(OH)₂(H₂O)–PH₂", "ωB97M-V": -19.4, "PBE0-D3(BJ)": -7.4, "r²SCAN-D4": -18.3, "LC-ωPBE-D3(BJ)": -23.5, "CCSD(T)": -17.1, "ωB97M-V in C-PCM": -15.3}, {"member": "In(OH)₂(H₂O)–AsH₂", "ωB97M-V": -2.2, "PBE0-D3(BJ)": 9.6, "r²SCAN-D4": -1.9, "LC-ωPBE-D3(BJ)": -8.7, "CCSD(T)": 0.4, "ωB97M-V in C-PCM": 1.5}], "agreement": {"margin": 4.0, "all methods": {"on_each_member's_sign": {"agree": 1, "disagree": 1}, "on_each_pair's_order": {"agree": 1, "disagree": 0}}, "PBE0-D3(BJ) against ωB97M-V": {"on_each_member's_sign": {"agree": 1, "disagree": 0, "too_close_to_tell": 1}, "on_each_pair's_order": {"agree": 1, "disagree": 0}, "mean_difference": 11.9, "mean_absolute_difference_as_percent_of_the_mean_size": 110.2, "mean_absolute_difference_in_changes_between_members_as_percent_of_their_mean_size": 1.2}, "r²SCAN-D4 against ωB97M-V": {"on_each_member's_sign": {"agree": 1, "disagree": 0, "too_close_to_tell": 1}, "on_each_pair's_order": {"agree": 1, "disagree": 0}, "mean_difference": 0.7, "mean_absolute_difference_as_percent_of_the_mean_size": 6.5, "mean_absolute_difference_in_changes_between_members_as_percent_of_their_mean_size": 4.7}, "LC-ωPBE-D3(BJ) against ωB97M-V": {"on_each_member's_sign": {"agree": 1, "disagree": 0, "too_close_to_tell": 1}, "on_each_pair's_order": {"agree": 1, "disagree": 0}, "mean_difference": -5.3, "mean_absolute_difference_as_percent_of_the_mean_size": 49.1, "mean_absolute_difference_in_changes_between_members_as_percent_of_their_mean_size": 14.0}, "CCSD(T) against ωB97M-V": {"on_each_member's_sign": {"agree": 1, "disagree": 0, "too_close_to_tell": 1}, "on_each_pair's_order": {"agree": 1, "disagree": 0}, "mean_difference": 2.45, "mean_absolute_difference_as_percent_of_the_mean_size": 22.7, "mean_absolute_difference_in_changes_between_members_as_percent_of_their_mean_size": 1.7}, "ωB97M-V in C-PCM against ωB97M-V": {"on_each_member's_sign": {"agree": 1, "disagree": 0, "too_close_to_tell": 1}, "on_each_pair's_order": {"agree": 1, "disagree": 0}, "mean_difference": 3.9, "mean_absolute_difference_as_percent_of_the_mean_size": 36.1, "mean_absolute_difference_in_changes_between_members_as_percent_of_their_mean_size": 2.3}}}]}